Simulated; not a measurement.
{"formula": "Sr2Pt3", "space_group": "Cmce", "property": "relaxed structure and formation energy", "method": {"name": "r²SCAN", "program": "our DFT code", "known_error": "On alloys and other crystals with few anions or none in our tests, it missed measured formation enthalpies by 0.05 eV per atom and volumes by 1.5% on average. Its competing phases and elements may have used any of our builds. Put on one zero, their energies agreed within 0.13 meV per atom in nine of ten, but about one magnetic run in fifty ended in another state."}, "notes": ["A learned potential took the relaxation's first steps, and DFT finished it. No distortion of lower symmetry was looked for, except any that an order of spins or orbitals brings, so the crystal may be unstable against one.", "The values with spin–orbit coupling rest on a further run, with no atom moved. All the others leave it out. In our tests on six compounds, our DFT code and VASP differed by 0.01 eV per atom on average in the coupling's effect on the formation energy.", "The hull is built from a list of measured and predicted phases of these elements, in the same method. Most of those were relaxed by a learned potential and then loosely by DFT, which in a few left the potential's cell as it was.", "In our tests the cohesive energies of 22 transition metals missed by 0.4 eV per atom on average, and a compound carries its elements' errors in proportion.", "The states at the Fermi level are averaged over about 0.1 eV.", "A label such as Pt1 counts that element's sites, in the structure's order.", "The formation energy is relative to fcc Sr (ferromagnetic in r²SCAN, unlike the real metal; the moments lower that metal by about 8 meV per Sr atom) and fcc Pt.", "Our list of phases has no other structure of this formula, so none was compared."], "values": {"formation_energy_eV_per_atom": -0.945, "energy_above_hull_meV_per_atom": 0, "cohesive_energy_eV_per_atom": 5.07, "band_gap_eV": 0.0, "states_at_fermi_level_per_eV_per_atom": 0.26, "unenhanced_sommerfeld_coefficient_mJ_per_K2_per_mol_of_atoms": 0.62, "density_g_per_cm3": 10.89, "volume_Å3_per_atom": 23.18, "magnetic_order": "none", "formation_energy_with_spin_orbit_eV_per_atom": -0.905, "band_gap_with_spin_orbit_eV": 0.0, "states_at_fermi_level_with_spin_orbit_per_eV_per_atom": 0.27, "dimensions_of_bonding": 3, "is_polar": false, "nearest_neighbours_Å": {"Pt–Pt": 2.67, "Sr–Pt": 3.15}, "neighbours": {"Sr": "10 Pt at 3.15 to 3.75 Å and 5 Sr (1 at 3.53, 2 at 3.68 and 2 at 3.79 Å)", "Pt1": "4 Pt at 2.67 Å and 8 Sr (4 at 3.26, 2 at 3.56 and 2 at 3.75 Å) [icosahedron]", "Pt2": "4 Pt (2 at 2.67 and 2 at 2.74 Å) and 6 Sr (2 at 3.15, 2 at 3.17 and 2 at 3.25 Å)"}, "lowest_mixture_of_other_formulas": [{"formula": "SrPt2", "space_group": "Fd-3m", "share_of_atoms": 0.6, "formation_energy_eV_per_atom": -0.946, "structure_is_from": "the Materials Project"}, {"formula": "SrPt", "space_group": "P6_3/mmc", "share_of_atoms": 0.4, "formation_energy_eV_per_atom": -0.902, "structure_is_by_analogy": true}], "energy_above_that_mixture_meV_per_atom": -16}, "structure": {"cell": {"a": 5.48, "b": 10.117, "c": 8.363}, "sites": [["Sr", "8f", 0, 0.1566, 0.4067], ["Pt", "4a", 0, 0, 0], ["Pt", "8e", 0.25, 0.4074, 0.25]], "relaxed_in": "r²SCAN", "before_relaxation": {"source": "a calculated one from the Open Quantum Materials Database", "space_group": "Cmce", "cell": {"a": 5.529, "b": 10.127, "c": 8.38}, "sites": [["Sr", "8f", 0, 0.1567, 0.4062], ["Pt", "4a", 0, 0, 0], ["Pt", "8e", 0.25, 0.4072, 0.25]]}}, "notes_on_the_results": {"notes": ["The relaxed crystal is itself among the listed phases, one from OQMD.", "No lower state came from starting with parallel spins.", "Its electrons could fill whole bands, but these overlap the next by at least 0.97 eV."]}, "run_times": {"relaxation_and_ground_state": ["The learned potential PET-MAD, first guess at the structure, which DFT may not use (10 atoms): 13 s on 4 vCPUs (Intel Xeon).", "Our DFT code, r²SCAN single point, 5 runs (10 atoms): from 7 s (160 k-points, light settings) to 19 s (160 k-points, spin-polarised, light settings) on 4 vCPUs, summing to 68 s.", "Our DFT code, r²SCAN relaxation (10 atoms, 180 k-points, 5 steps): 17 s on 4 vCPUs (Intel Xeon 6975P-C).", "Our DFT code, r²SCAN single point with band energies (10 atoms, 192 k-points, bands at 188 k-points): 30 s on 4 vCPUs (AMD EPYC 9R45).", "Our DFT code, r²SCAN single point with density of states (10 atoms, 108 k-points, 864-point k-mesh for the density of states): 43 s on 4 vCPUs (Intel Xeon Platinum 8488C).", "Our DFT code, r²SCAN+SOC single point with density of states (10 atoms, 108 k-points, 864-point k-mesh for the density of states): 2.5 min on 4 vCPUs (Intel Xeon Platinum 8375C).", "Together these used 21 vCPU-minutes."]}}